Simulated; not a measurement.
{"formula": "Ca4As3", "space_group": "Pbam", "property": "point defect", "of": {"defect": "Te on As's site", "site": ["As", "4g", 0.1394, 0.8571, 0]}, "method": {"name": "r²SCAN+rVV10 supercell at one k-point, searched from several starting structures in PBEsol, corrected for its size, and set against HSE06's band edges", "program": "VASP 6.6.1, with our DFT code for the band edges and the permittivity, and pydefect 0.10.1 for the correction"}, "notes": ["Only the nearest neighbours are listed, so longer bonds may be left out."], "caution": "Some of these results are doubtful; see the notes after them.", "values": {"host_band_gap_eV": 1.13, "stable_charges": [1, 0], "further_charges_may_be_stable": true, "transition_levels": [{"charges": "+1/0", "above_valence_band_eV": 0.86, "below_conduction_band_eV": 0.26, "kind": "electron localised at the defect"}], "formation_energy_with_fermi_level_at_valence_band_top_eV": {"+1": -0.45, "0": 0.41, "-1": 1.56}, "formation_energy_with_fermi_level_in_mid_gap_eV": 0.12, "growth_for_these_energies": {"favours_the_defect": "most", "chemical_potentials_from_elements_at_0_K_eV": {"Te": -2.57, "As": -1.4}, "in_equilibrium_with": ["solid Ca₄As₂Te from our own calculations"]}, "unpaired_electrons": {"+1": 0, "0": 1}, "capture_of_a_carrier": {"charge_before": 0, "captures": "hole", "zero_phonon_line_eV": 0.86, "relaxation_energy_eV": 0.52, "mean_phonon_energy_meV": 22, "huang_rhys_factor": 23.4, "classical_barrier_to_nonradiative_capture_eV": 0.05, "emission_peak_if_radiative_eV": null, "emission_width_at_300_K_eV": null}}, "structure": {"cell": {"a": 11.48, "b": 12.018, "c": 10.346}, "sites": [["Ca", "4e", 0, 0, 0.1852], ["Ca", "4g", 0.1014, 0.2929, 0], ["Ca", "4g", 0.2261, 0.5766, 0], ["Ca", "4h", 0.1247, 0.1365, 0.5], ["Ca", "8i", 0.0938, 0.7357, 0.2725], ["Ca", "8i", 0.1762, 0.4338, 0.3235], ["As", "4f", 0, 0.5, 0.1218], ["As", "4g", 0.1394, 0.8571, 0], ["As", "4h", 0.0388, 0.5975, 0.5], ["As", "4h", 0.1354, 0.8864, 0.5], ["As", "8i", 0.1631, 0.1763, 0.2335]], "relaxed_in": "r²SCAN+rVV10", "starting_structure": "a measured one from the Crystallography Open Database"}, "ground_state": {"method": "r²SCAN+rVV10", "program": "our DFT code", "energy_above_hull_meV_per_atom": 0, "magnetic_order": "none"}, "notes_on_the_results": {"notes": ["Charges from +1 to −3 were calculated, in a supercell of 56 atoms whose images lie 10.3 Å apart. There, at one mean-value k-point, away from Γ, VASP relaxed 20 defect structures with PBEsol, and then, with r²SCAN+rVV10, the best at each charge that the defect held. A relaxation stops, often at its first step in the second functional, once it is predicted to gain under 4 meV more in the first or 8 meV in the second, and that gain is counted. One that runs out of steps may have up to 50 meV left. The size correction (after Kumagai and Oba) uses a static permittivity of 18 to 24 by axis. Of three sites it is on the one that is lowest at a charge of +1, by 0.53 and 1.53 eV in PBEsol. Its other charges were started only there, and on another site its levels may differ. Of the five sites that As has, only three were calculated.", "Aligned by the mean electrostatic potential, HSE06's valence-band top lies 0.19 eV below r²SCAN+rVV10's, and its conduction-band bottom 0.18 eV above r²SCAN+rVV10's, whose gap is 0.75 eV with the supercell's settings. Unless it is said below, a deep level stays put while those edges move, so its depth changes by that edge's shift.", "At the level (+1/0) the electron is localised on a bonded pair of As that were 2.53 Å apart. Its energy is taken from the orbital that it fills, in the distorted cell with that orbital empty, since r²SCAN would spread it out, and moves with the conduction-band bottom from r²SCAN to HSE06. It isn't known whether the defect can turn negative, since no starting structure put a second electron into the first one's distortion.", "At a charge of +1, it has 8 Ca at 3.20 to 3.60 Å, where As had 8 Ca at 3.03 to 3.52 Å. At a charge of 0 the defect has the localised electron. It is shared by two As that were already bonded, and hold 31% of its orbital each. Their bond lengthens from 2.53 to 2.91 Å. The first As's 8 bonds to Ca, of 3.00 to 3.40 Å, change by between −0.15 and +0.03 Å.", "At a charge of 0 the defect can capture a hole from the valence-band top, which frees 0.86 eV. The atoms then move, by 2.7 amu^½ Å in mass-weighted distance, and give 0.52 eV to phonons, so the emission peaks at 0.34 eV. Of that relaxation, 0.08 eV is the correction for the cell's size, mostly for the ions' polarisation beyond it. The motion and its forces are only those within the cell. By the forces that set off that motion, the phonons' mean energy is 22 meV, and so the Huang–Rhys factor is 23. That makes the band 0.25 eV wide at half its height in the cold, and 0.40 eV at 300 K. The two states' parabolas cross 0.05 eV up, which is the classical barrier to capture without light. Any error in HSE06's gap passes into these energies. Stiff modes rule the phonons' mean energy, so the Huang–Rhys factor is a lower bound. By these energies so much of what the capture frees goes to phonons that it would hardly give light, so its peak and width are only for information. In our tests in GaN, this method's emission peaks were 0.15 to 0.9 eV too low.", "With the Fermi level less than 0.45 eV above the valence-band top its energy is below zero, so it would form until it had pushed the Fermi level back.", "The remaining notes are on the crystal's structure and ground state.", "An estimate puts this formula's other structure higher. It rests on a stored DFT result in ABINIT's r²SCAN, shifted by a fit to the scale of our DFT code's r²SCAN+rVV10. Only the shift depends on a structure that a learned potential relaxed.", "At its size, the gap in r²SCAN+rVV10 is typically 20 to 40% too narrow, by our tests, and can be under half the real one."], "on_the_method": {"known_error": "Twenty donors' levels were 0.15 eV from measured ones on average, but the seven deeper than 0.1 eV were 0.4 off and the worst 1.4; formation energies were 0.5 eV off for Schottky and Frenkel pairs, nearly all in halides, and a like calculation of neutral oxygen vacancies was 0.8 eV off."}}, "run_times": {"this_property": ["Our DFT code, r²SCAN single point (56 atoms, 8 k-points): 45 s on 4 vCPUs (AMD EPYC).", "Our DFT code, r²SCAN single point (56 atoms, 36 k-points): 40 s on 16 vCPUs (AMD EPYC).", "Our DFT code, r²SCAN single point with band energies, 2 runs (56 atoms, 3×3×3 k-mesh): 30 s (bands at 8 k-points) and 70 s (bands at 42 k-points) on 16 vCPUs (AMD EPYC).", "Our DFT code, r²SCAN single point with band energies (56 atoms, 3×3×3 k-mesh, bands at 4 k-points): 80 s on 4 vCPUs (Intel Xeon 6975P-C).", "Our DFT code, HSE06 single point with band energies (56 atoms, 4 k-points, bands at 1 k-point): 35 min on 32 vCPUs (Intel Xeon).", "Our DFT code, r²SCAN DFPT Γ-point phonons, permittivity and Born charges with their ground state (56 atoms, 3×3×3 k-mesh, further k-points of its own for the field's response): 28 s on one H100 GPU.", "pydefect, finite-size charge corrections, 25 runs: 2 to 5 s each on 4 vCPUs, summing to 64 s.", "Its runs, timed or not, include those on the perfect crystal, and any on an element, but not those behind its hull of competing phases."]}}